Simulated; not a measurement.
{"formula": "C10H12O2", "space_group": "P-1", "property": "effective masses", "method": {"name": "r²SCAN+rVV10 without spin–orbit coupling or phonons, as the bare bands' conductivity masses, averaged over each edge's carriers at 300 K", "program": "The DFT code and BoltzTraP2 26.3.1"}, "notes": ["A carrier's mass is the harmonic mean over directions.", "The distance to the next band is the least at one k-point, among the states within 0.1 eV of the edge.", "A density-of-states mass gives the effective density of states at 300 K, and can lie under the conductivity mass where a band isn't parabolic.", "Coordinates of k are in the reciprocal axes of the conventional cell.", "The remaining notes are on the crystal's structure and ground state.", "In a crystal of molecules, the gap in r²SCAN+rVV10 was typically 35 to 45% narrower than by G₀W₀ in our tests."], "caution": "Some of these results are doubtful; see the notes after them.", "values": {"electron_mass_mₑ": 2.2, "electron_masses_by_direction_mₑ": {"at 8° from the normal to the ac plane": 1.2, "at 19° from the normal to the bc plane": 2.4, "at 19° from c": 6.7}, "electron_density_of_states_mass_mₑ": 2.4, "effective_density_of_conduction_states_at_300_K_per_cm3": 9.2e+19, "conduction_bottom_at": "zone-boundary point k = (0, 0, 0.5)", "distance_to_the_next_conduction_band_eV": 0.03, "hole_mass_mₑ": 4.1, "hole_masses_by_direction_mₑ": {"at 4° from [110]": 2.8, "at 26° from a": 4.8, "at 2° from the normal to the ab plane": 6.2}, "hole_density_of_states_mass_mₑ": 3.6, "effective_density_of_valence_states_at_300_K_per_cm3": 1.7e+20, "valence_top_at": "zone-boundary point k = (0, 0.5, −0.5)", "distance_to_the_next_valence_band_eV": 0.11}, "structure": {"cell": {"a": 6.071, "b": 9.806, "c": 11.35, "alpha": 102.63, "beta": 92.68, "gamma": 93.86}, "sites": [["C", "2i", 0.0316, 0.4872, 0.129], ["C", "2i", 0.1577, 0.4024, 0.0266], ["C", "2i", 0.1689, 0.6142, 0.1901], ["C", "2i", 0.1684, 0.0672, 0.7777], ["C", "2i", 0.1892, 0.477, 0.9237], ["C", "2i", 0.2726, 0.9914, 0.8252], ["C", "2i", 0.2862, 0.4594, 0.5421], ["C", "2i", 0.2895, 0.7153, 0.2395], ["C", "2i", 0.297, 0.0969, 0.4906], ["C", "2i", 0.3117, 0.9042, 0.0124], ["C", "2i", 0.3411, 0.608, 0.5261], ["C", "2i", 0.3517, 0.2116, 0.4747], ["C", "2i", 0.3543, 0.0464, 0.0988], ["C", "2i", 0.3997, 0.9028, 0.8875], ["C", "2i", 0.4083, 0.3524, 0.4551], ["H", "2i", 0.0604, 0.3024, 0.9929], ["H", "2i", 0.0747, 0.134, 0.7359], ["H", "2i", 0.1111, 0.3896, 0.2617], ["H", "2i", 0.1088, 0.4306, 0.5271], ["H", "2i", 0.1344, 0.8734, 1.002], ["H", "2i", 0.237, 0.7148, 0.8116], ["H", "2i", 0.276, 0.4134, 0.8517], ["H", "2i", 0.2553, 0.6828, 0.5905], ["H", "2i", 0.2543, -0.0045, 0.5063], ["H", "2i", 0.2898, 0.5762, 0.9561], ["H", "2i", 0.2667, 0.1251, 0.0645], ["H", "2i", 0.3173, 0.3801, 0.0638], ["H", "2i", 0.2869, 0.6169, 0.4352], ["H", "2i", 0.2945, 0.0435, 0.1876], ["H", "2i", 0.3331, 0.4518, 0.6344], ["H", "2i", 0.3986, 0.8033, 0.2841], ["H", "2i", 0.3939, 0.8245, 0.0481], ["H", "2i", 0.4355, 0.3061, 0.2777], ["O", "2i", 0.023, 0.5954, 0.7855], ["O", "2i", 0.3346, 0.3574, 0.3342], ["O", "2i", 0.3876, 0.7622, 0.8182]], "relaxed_in": "r²SCAN+rVV10", "starting_structure": "a measured one from the Crystallography Open Database"}, "ground_state": {"method": "r²SCAN+rVV10", "program": "dft", "energy_above_hull_meV_per_atom": 311, "magnetic_order": "none"}, "notes_on_the_results": {"notes": ["The remaining notes are on the crystal's structure and ground state.", "Its volume ends 6% smaller than in the measured structure from which it began. The calculation leaves out thermal and zero-point expansion."], "on_the_method": {"known_error": "We have no test on crystals of molecules or on bands as narrow as its holes', whose masses depend strongly on the functional, and whose real carriers often hop as small polarons."}}, "run_times": {"this_property": ["r²SCAN+rVV10 single point with band energies, 5 runs (72 atoms, 16 k-points): from 15 s (bands at 50 k-points) to 94 s (bands at 320 k-points) on 16 vCPUs, summing to 3.8 min.", "BoltzTraP2, band interpolation and Boltzmann transport (72 atoms, 10 bands, 561 irreducible k-points): 7 s on 4 vCPUs (AMD EPYC).", "Together these used 62 vCPU-minutes."]}}